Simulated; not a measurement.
{"formula": "Sb2Se3", "space_group": "Pnma", "property": "Seebeck coefficient against doping and temperature", "of": {"carriers": "holes"}, "method": {"name": "Boltzmann equation at a constant relaxation time, on r²SCAN's bands with spin–orbit coupling and without rVV10", "program": "The DFT code and BoltzTraP2 26.3.1", "known_error": "In our only tests with gaps over 1 eV in r²SCAN, on three oxides and TiCoSb, whose gaps reach 2.2 eV, it fell short of all 14 measured coefficients, typically by a third. Our checks add no k-points between the lines that a note describes, so a value can occasionally be off by several times what they show, above all where many bands cross near an edge, as in a supercell."}, "notes": ["Each mass is that of one parabolic band with as many holes and the same conductivity or Seebeck coefficient. Those are of the holes alone, and count the undoped crystal's own among them.", "The values without an axis are for grains of all orientations side by side.", "While one sign of carrier conducts, the coefficient depends on how the relaxation time changes with energy, and not on its length. The second set of values has scattering in proportion to the density of states, which in doped crystals missed measurements by more, nearly always falling short, and sometimes had the wrong sign.", "Doping only moves the Fermi level in the static crystal's bands, which is crude at 10²¹ per cm³. Phonon drag and polarons are left out, and whether the crystal can be so doped or so heated isn't calculated.", "The remaining notes are on the crystal's structure and ground state.", "Without spin–orbit coupling, a narrow gap in r²SCAN+rVV10 of a compound of Sb, Te, Hg or Tl can be too wide as well as too narrow."], "caution": "Some of these results are doubtful; see the notes after them.", "structure": {"cell": {"a": 12.011, "b": 3.989, "c": 11.603}, "sites": [["Sb", "4c", 0.0302, 0.25, 0.1709], ["Sb", "4c", 0.3552, 0.25, 0.9615], ["Se", "4c", 0.0531, 0.25, 0.6287], ["Se", "4c", 0.2104, 0.25, 0.306], ["Se", "4c", 0.3721, 0.25, 0.5542]], "relaxed_in": "r²SCAN+rVV10", "starting_structure": "a measured one from the Crystallography Open Database"}, "values": {"net_doping_per_cm3": [1e+18, 1e+19, 1e+20, 1e+21], "seebeck_coefficient_microvolt_per_K": {"300 K": [587, 388, 191, 37], "600 K": [654, 456, 259, 96], "900 K": [355, 508, 318, 146]}, "seebeck_coefficient_with_scattering_by_density_of_states_microvolt_per_K": {"300 K": [578, 380, 182, -20], "600 K": [622, 424, 225, 27], "900 K": [92, 450, 263, 73]}, "seebeck_coefficient_by_axis_microvolt_per_K": {"a": {"300 K": [587, 388, 186, 12], "600 K": [638, 440, 242, 82], "900 K": [470, 497, 305, 143]}, "b": {"300 K": [599, 401, 203, 59], "600 K": [675, 477, 281, 119], "900 K": [198, 526, 340, 164]}, "c": {"300 K": [579, 380, 184, 20], "600 K": [640, 442, 245, 73], "900 K": [532, 493, 299, 126]}}, "conductivity_over_relaxation_time_1e18_per_ohm_m_s": {"300 K": [0.03, 0.3, 2.9, 18], "600 K": [0.024, 0.24, 2.3, 16], "900 K": [0.028, 0.19, 1.8, 14]}, "conductivity_over_relaxation_time_by_axis_1e18_per_ohm_m_s": {"a": {"300 K": [0.0093, 0.093, 0.91, 3.9], "600 K": [0.0069, 0.069, 0.66, 3.8], "900 K": [0.0066, 0.05, 0.48, 3.5]}, "b": {"300 K": [0.031, 0.31, 3.1, 26], "600 K": [0.028, 0.28, 2.8, 24], "900 K": [0.042, 0.25, 2.4, 22]}, "c": {"300 K": [0.05, 0.5, 4.7, 25], "600 K": [0.037, 0.37, 3.5, 22], "900 K": [0.034, 0.27, 2.6, 18]}}, "undoped_seebeck_coefficient_microvolt_per_K": {"600 K": -408, "900 K": -298}, "undoped_seebeck_coefficient_with_scattering_by_density_of_states_microvolt_per_K": {"600 K": -665, "900 K": -459}, "undoped_seebeck_coefficient_by_axis_microvolt_per_K": {"a": {"600 K": null, "900 K": null}, "b": {"600 K": -657, "900 K": -440}, "c": {"600 K": 104, "900 K": 34}}, "undoped_conductivity_over_relaxation_time_1e18_per_ohm_m_s": {"600 K": 0.00056, "900 K": 0.026}, "undoped_conductivity_over_relaxation_time_by_axis_1e18_per_ohm_m_s": {"a": {"600 K": 9.3e-05, "900 K": 0.0046}, "b": {"600 K": 0.0011, "900 K": 0.052}, "c": {"600 K": 0.00047, "900 K": 0.02}}, "undoped_carriers_of_each_sign_per_cm3": {"600 K": 6800000000000000.0, "900 K": 3.8e+17}, "fermi_level_below_the_valence_band_top_eV": {"300 K": [-0.12, -0.06, 0.0, 0.15], "600 K": [-0.29, -0.17, -0.05, 0.13], "900 K": [-0.48, -0.31, -0.13, 0.09]}, "conductivity_mass_in_electron_masses": {"300 K": [0.93, 0.94, 0.97, 1.5], "600 K": [1.2, 1.2, 1.2, 1.7], "900 K": [1.5, 1.5, 1.5, 2.0]}, "seebeck_mass_in_electron_masses": {"300 K": [2.1, 2.0, 1.9, 1.3], "600 K": [1.7, 1.7, 1.7, 1.7], "900 K": [1.8, 1.8, 1.8, 2.0]}, "highest_power_factor_over_relaxation_time_1e10_W_per_m_K2_s": {"300 K": 11, "600 K": 19, "900 K": 31}, "doping_at_that_power_factor_per_cm3": {"300 K": 1e+20, "600 K": 3e+20, "900 K": 1e+21}, "seebeck_coefficient_at_that_power_factor_microvolt_per_K": {"300 K": 178, "600 K": 175, "900 K": 146}, "gap_of_these_bands_eV": 1.04}, "ground_state": {"method": "r²SCAN+rVV10", "program": "dft", "energy_above_hull_meV_per_atom": 0, "magnetic_order": "none"}, "notes_on_the_results": {"notes": ["The undoped crystal's own electrons and holes change the coefficient by 10 μV/K or more up to 10¹⁸ per cm³ at 900 K, and the second set's often at heavier doping and lower temperature too. Those values hang on the gap, and on giving electrons and holes the same relaxation time. r²SCAN usually makes a gap too narrow. HSE06 gives these bands a gap of 1.31 eV.", "The bands have a gap of 1.04 eV, against a gap of 1.13 eV without spin–orbit coupling.", "The sums count the calculated bands' states within 1.2 eV of the band edges, with BoltzTraP2's limit on the Fermi function's argument (fd._FD_XMAX) set to 60. For the second set, our script finds the mean squared velocity at each energy in bins of 0.005 meV, on up to eight randomly shifted k-meshes.", "BoltzTraP2 interpolated the bands from 336 k-points that symmetry leaves distinct, and misses further points near the edges by about 2 meV. The crystal's lattice planes lie up to 12.0 Å apart, so each k-point near a band edge was put on a line of 12 across the zone, at right angles to those planes. As a check, the sums were repeated with lines of half as many, and with a Fourier series that is smoother from one line to the next, each time with other random shifts. That changes the given tables of Seebeck coefficients and conductivities by 2% or less, with a coefficient's size taken as at least 86 μV/K and at most 500. Any that it changes by over 5%, or doesn't give, is null, as is an axis's coefficient wherever its conductivity is. So is any mass or power factor that rests on one, or itself changes by over 10%, or whose best doping isn't settled.", "The undoped values hang on the gap, and the coefficient above all on the assumption that electrons and holes have the same relaxation time. At 600 K they hold only for a perfect crystal, since a real one's defects can outnumber so few carriers. At 300 K so few carriers cross the gap that they aren't given.", "The highest power factor is sought among the dopings of 10¹⁷ to 10²¹ per cm³ that give the coefficient the carriers' own sign, and leave the Fermi level within 0.5 eV of the gap. At 900 K it is still rising at one of those limits."]}, "run_times": {"this_property": ["r²SCAN single point (20 atoms, 20 k-points): 16 s on 4 vCPUs (AMD EPYC).", "r²SCAN single point (20 atoms, 84 k-points): 13 s on 16 vCPUs (AMD EPYC).", "r²SCAN single point with band energies, 3 runs (20 atoms, 20 k-points): from 10 s (bands at 41 k-points) to 18 s (bands at 59 k-points) on 16 vCPUs (AMD EPYC), summing to 44 s.", "r²SCAN+SOC single point with band energies, 4 runs (20 atoms, 20 k-points): from 51 s (bands at 24 k-points) to 8.4 min (bands at 113 k-points) on 16 vCPUs, summing to 14 min.", "BoltzTraP2, band interpolation and Boltzmann transport, 3 runs (20 atoms, 22 bands): from 12 s (336 irreducible k-points) to 16 s (261 irreducible k-points) on 4 vCPUs (AMD EPYC), summing to 43 s.", "Together these used 4.0 vCPU-hours."]}}